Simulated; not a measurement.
{"formula": "Ti2V2GeSi", "space_group": "P4mm", "property": "surface energy and work function", "of": {"face": "(1 0 1)", "terminations": ["half a plane of Ti, with V at 0.46 Å beneath it as cut", "half a plane of Ti, with Ti at 0.71 Å and V at 1.12 Å beneath it as cut"]}, "method": {"name": "r²SCAN on a slab", "program": "dft", "known_error": "In our r²SCAN tests, work functions were 0.2 eV too low on average and up to 0.7 (37 faces of 16 crystals), and five elements' mean surface energies within 21% of measurement; compounds' are untested."}, "notes": ["The surface stress is rough: in our test on one face of a metal, it went from 0.8 to 1.9 N/m with the mesh and the thickness.", "The cut leaves half of one plane on each side, and a face that ends in a whole plane can have very different values.", "The cut breaks 18.0 Ti–V (3.04 to 3.14 Å), 9.0 Ti–Ge (2.61 to 2.64 Å), 7.2 Ti–Si (2.60 Å), 7.2 Ti–Ti (3.16 Å), 7.2 V–V (2.51 Å), 3.6 V–Ge (2.58 Å) and 3.6 V–Si (2.53 Å) bonds per nm², for the two new faces together.", "The slab's two sides differ, so its energy and stress are their means, and any pair of numbers is in the order of the terminations.", "The slab is bare and stoichiometric. A learned potential (PET-OMat) chose its cut and starting positions, from which r²SCAN relaxed it, with its middle held. A reconstruction may have been missed, and no other thickness was tried."], "values": {"mean_surface_energy_J_per_m2": 2.84, "work_function_eV": [3.44, 3.41], "mean_tensile_surface_stress_averaged_over_directions_N_per_m": 1.0, "outer_atoms_move_out_from_slab_middle_A": [{"Ti": -0.33}, {"Ti": -0.24}]}, "structure": {"cell": {"a": 3.547, "c": 6.988}, "sites": [["Ti", "1a", 0, 0, 0], ["Ti", "1b", 0.5, 0.5, 0.2761], ["V", "2c", 0.5, 0, 0.6464], ["Ge", "1a", 0, 0, 0.3784], ["Si", "1b", 0.5, 0.5, 0.9041]], "relaxed_in": "r²SCAN", "starting_structure": "a calculated one from the Open Quantum Materials Database", "slab": {"atoms": 60, "thickness_A": 15.8, "surface_cell": {"a": 3.55, "b": 15.67, "gamma": 90.0}}}, "ground_state": {"method": "r²SCAN", "program": "dft", "energy_above_hull_meV_per_atom": 0, "magnetic_order": "none"}, "notes_on_the_results": {"notes": ["Another cut of this face gives 2.77 J/m², as the mean of its two sides."]}, "run_times": {"this_property": ["The learned potential PET-OMat, first guess at the structure, which DFT may not use (6 atoms): 9 s on 4 vCPUs (AMD EPYC).", "The learned potential PET-OMat, screening and relaxations of candidate slabs, 3 runs (at most 112 atoms): from 33 s (1 face) to 3.3 min (12 faces) on 16 vCPUs (AMD EPYC), summing to 4.5 min.", "r²SCAN relaxation in a fixed cell, 4 runs (cell with vacuum): from 14 s (12 atoms, 121 k-points, 5 steps) to 6.7 min (60 atoms, 33 k-points, 6 steps) on 16 vCPUs (Intel Xeon), summing to 10 min.", "r²SCAN single point, 4 runs: from 37 s (6 atoms, 2,560 k-points) to 72 s (6 atoms, 2,352 k-points) on 4 vCPUs (Intel Xeon), summing to 3.4 min.", "r²SCAN single point, 4 runs: from 30 s (24 atoms, 128 k-points, cell with vacuum) to 6.6 min (60 atoms, 64 k-points, cell with vacuum) on 16 vCPUs, summing to 9.7 min.", "Together these used 6.8 vCPU-hours.", "These runs were for 4 cuts of its faces together."]}}